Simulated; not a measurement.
{"formula": "Th2NpN5", "space_group": "C2/c", "property": "orbital make-up of the electronic states", "method": {"name": "r²SCAN, with Löwdin's projections of the states", "program": "our DFT code", "known_error": "In our tests on 61 crystals, our DFT code and VASP agreed within 0.05 eV on a centre and 1 point on a share nine times in ten, but another choice of orbitals often changes a share by 10 to 60% of itself, and typically moves a centre by 0.1 eV, or by 0.3 for an early metal's d and 0.7 for a metal's p."}, "notes": ["Our DFT code projects the states on free atoms' orbitals, made orthogonal by Löwdin's method, and our own script averages over energy, so counts and shares are approximate.", "A shell's centre is the mean energy of the middle 80% of its filled states, over all its element's atoms, and its marks are the means around their 10% and 90% points. Its count includes its share of the bonds, so a formally empty shell has one too.", "What a shell has below the lowest energy that is counted, as in the 2s bands of N, O and F, is left out, so its count can be short.", "Energies are from the valence-band top, and states are counted down to −12 eV. A shell may have gaps between its marks, so its centre is a mean and needn't be a level. Weight in a distant band can pull a mark far out, and the centre too.", "In reality the 5f states of Np are much changed by spin–orbit coupling and by correlation, which are left out, so their figures are only a rough guide.", "The shares of the highest filled and the lowest empty state are means over any states that are degenerate with them. Those within 0.3 eV can differ, since a flatter band nearby can outweigh that state.", "In reality the 5f states of Th and Np are much changed by spin–orbit coupling and by correlation, which are left out, so their figures are only a rough guide.", "The rest of the states lies in shells that aren't named, such as most elements' outer s, or in no orbital, as between the atoms. Most metals' empty p shells aren't projected on, so their neighbours' counts and shares take in part of that weight.", "The d shells of Th and Np are wide enough to take in part of the neighbours' states, so their weight in the filled states can be too high.", "The f shell of Th is empty in the free atom, so its count is mixed in from other states, and its weight in the filled states depends much on the projection.", "These states are calculated without spin–orbit coupling, which would split Th 5f and Th 6d.", "The remaining notes are on the crystal's structure and ground state.", "The ground state's two gaps alone don't show whether spin–orbit coupling has inverted the bands.", "With spin–orbit coupling a gap in r²SCAN is usually too narrow, unless the bands are inverted, so it needn't be nearer the real one than the gap without."], "structure": {"cell": {"a": 11.782, "b": 5.646, "c": 7.923, "beta": 110.58}, "sites": [["Th", "8f", 0.1686, 0.4662, 0.3292], ["Np", "4a", 0, 0, 0], ["N", "4e", 0, 0.1714, 0.25], ["N", "8f", 0.1294, 0.2272, 0.0273], ["N", "8f", 0.156, 0.2511, 0.6009]], "relaxed_in": "r²SCAN", "starting_structure": "a calculated one from the Alexandria database"}, "values": {"filled_shells": {"Th 6d": {"electrons_per_atom": 1.7, "centre_eV": -2.87, "lower_mark_eV": -7.8, "upper_mark_eV": -1.1}, "Th 5f": {"electrons_per_atom": 0.6, "centre_eV": -1.65, "lower_mark_eV": -4.9, "upper_mark_eV": -0.5}, "Np 6d": {"electrons_per_atom": 1.9, "centre_eV": -3.27, "lower_mark_eV": -5.0, "upper_mark_eV": -1.8}, "Np 5f": {"electrons_per_atom": 3.8, "centre_eV": -1.73, "lower_mark_eV": -3.2, "upper_mark_eV": -0.6}, "N 2p": {"electrons_per_atom": 3.7, "centre_eV": -2.21, "lower_mark_eV": -3.8, "upper_mark_eV": -0.7}}, "shares_within_0.3_eV_of_the_valence_band_top_percent": {"N 2p": 71, "Np 5f": 10, "Th 5f": 8, "Th 6d": 4, "Np 6d": 1, "the rest": 5}, "shares_within_0.3_eV_of_the_conduction_band_bottom_percent": {"Np 5f": 94, "N 2p": 2, "Th 6d": 1, "Th 5f": 1, "the rest": 1}, "shares_of_the_highest_filled_state_percent": {"N 2p": 80, "Th 5f": 9, "Th 6d": 6, "Np 6d": 1, "the rest": 4}, "shares_of_the_lowest_empty_state_percent": {"Np 5f": 93, "Th 6d": 3, "N 2p": 1, "Th 5f": 1, "the rest": 2}}, "ground_state": {"method": "r²SCAN", "program": "our DFT code", "energy_above_hull_meV_per_atom": 65, "magnetic_order": "none"}, "notes_on_the_results": {"notes": ["The remaining notes are on the crystal's structure and ground state.", "At its size, the gap in r²SCAN is typically 20 to 40% too narrow, by our tests, and can be under half the real one."]}, "run_times": {"this_property": ["Our DFT code, r²SCAN single point with density of states (16 atoms, 144 k-points, 968-point k-mesh for the density of states): 94 s on 16 vCPUs (Intel Xeon)."]}}